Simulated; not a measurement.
{"formula": "C10H16ClCuN4S2", "space_group": "C2/c", "property": "relaxed structure and formation energy", "method": {"name": "r²SCAN+rVV10", "program": "dft", "known_error": "On molecular and organic crystals with hydrogen in our tests, none with a Hubbard U, it put 14 formation energies 0.1 eV per atom below their measured enthalpies, and made volumes 5% too small, on average. Its competing phases and elements may have used any of our builds. Put on one zero, their energies agreed within 0.13 meV per atom in nine of ten, but about one magnetic run in fifty ended in another state."}, "notes": ["The hull is built from a list of measured and predicted phases of these elements, in the same method. Most of those were relaxed by a learned potential and then loosely by DFT, which in a few left the potential's cell as it was.", "In our tests the cohesive energies of 22 transition metals missed by 0.4 eV per atom on average, and a compound carries its elements' errors in proportion.", "The formation energy leaves out zero-point energy, which matters with so much hydrogen.", "The cohesive energy is relative to free atoms, and not to free molecules.", "An organic compound can lie far above the hull and still keep, since its bonds change only over high barriers.", "The groups are judged by their atoms' distances, and leave out bonds to metals.", "A label such as N1 counts that element's sites, in the structure's order.", "Our list of phases has no other structure of this formula, so none was compared.", "r²SCAN binds monovalent Cu in halides too weakly against divalent Cu and the metal, by 0.3 to 0.5 eV for each Cu atom in our tests against measurement. So it makes the real CuCl, CuBr and CuI unstable, and halides with less Cu too stable.", "r²SCAN+rVV10 puts Cu's and Ag's filled d levels too high, so such a compound's gap is typically 0.6 to 1.1 eV too narrow, and can close."], "structure": {"cell": {"a": 10.024, "b": 9.302, "c": 15.852, "beta": 104.31}, "sites": [["N", "8f", 0.0582, 0.1854, 0.4944], ["N", "8f", 0.2187, 0.1279, 0.6083], ["H", "8f", 0.0374, 0.3689, 0.0709], ["H", "8f", 0.0824, 0.2004, 0.1248], ["H", "8f", 0.1175, 0.0462, 0.4018], ["H", "8f", 0.1107, 0.4493, 0.3025], ["H", "8f", 0.1479, 0.248, 0.0339], ["H", "8f", 0.1506, 0.2647, 0.2876], ["H", "8f", 0.1759, 0.4723, 0.9511], ["H", "8f", 0.2484, 0.0941, 0.7421], ["Cu", "4e", 0, 0.7768, 0.25], ["C", "8f", 0.0595, 0.2556, 0.0622], ["C", "8f", 0.1072, 0.2134, 0.5805], ["C", "8f", 0.1396, 0.0834, 0.4684], ["C", "8f", 0.1929, 0.3722, 0.3041], ["C", "8f", 0.2398, 0.0475, 0.5397], ["S", "8f", 0.0459, 0.3384, 0.6401], ["Cl", "4e", 0, 0.0183, 0.25]], "relaxed_in": "r²SCAN+rVV10", "before_relaxation": {"source": "a measured one from the Crystallography Open Database", "space_group": "C2/c", "cell": {"a": 10.348, "b": 9.327, "c": 16.123, "beta": 105.64}, "sites": [["N", "8f", 0.0521, 0.1913, 0.4951], ["N", "8f", 0.2099, 0.135, 0.6086], ["H", "8f", 0.0457, 0.3586, 0.0698], ["H", "8f", 0.0876, 0.2121, 0.117], ["H", "8f", 0.1236, 0.0569, 0.4143], ["H", "8f", 0.1265, 0.4268, 0.3015], ["H", "8f", 0.1396, 0.2532, 0.0373], ["H", "8f", 0.1757, 0.2731, 0.2851], ["H", "8f", 0.1989, 0.4932, 0.9573], ["H", "8f", 0.2475, 0.0913, 0.7339], ["Cu", "4e", 0, 0.7844, 0.25], ["C", "8f", 0.0652, 0.2596, 0.0621], ["C", "8f", 0.0995, 0.2173, 0.5803], ["C", "8f", 0.1342, 0.0923, 0.4696], ["C", "8f", 0.2038, 0.3687, 0.3035], ["C", "8f", 0.2316, 0.0576, 0.5402], ["S", "8f", 0.0353, 0.338, 0.6388], ["Cl", "4e", 0, 0.0256, 0.25]]}}, "values": {"formation_energy_eV_per_atom": -0.131, "energy_above_hull_meV_per_atom": 186, "cohesive_energy_eV_per_atom": 4.4, "band_gap_eV": 3.17, "gap_is_direct": false, "least_direct_gap_eV": 3.2, "density_g_per_cm3": 1.65, "volume_Å3_per_atom": 10.53, "magnetic_order": "none", "covalent_groups_of_non_metals_per_formula_unit": {"C5H8N2S": 2}, "dimensions_of_bonding": 0, "is_polar": false, "nearest_neighbours_Å": {"H–C": 1.08, "N–C": 1.35, "C–S": 1.7, "Cu–S": 2.19, "Cu–Cl": 2.25}, "neighbours": {"N1 and N2": "3 C at 1.35 to 1.45 Å", "H1, H2, H3, H4, H5, H6, H7 and H8": "1 C at 1.08 to 1.09 Å", "Cu": "2 S at 2.19 Å and 1 Cl at 2.25 Å [CuS₂Cl trigonal plane]", "C1 and C4": "3 H at 1.09 Å and 1 N at 1.45 Å", "C2": "2 N at 1.35 and 1.36 Å (106° apart) and 1 S at 1.70 Å", "C3 and C5": "1 H at 1.08 Å, 1 C at 1.36 Å and 1 N at 1.38 Å (C–C–N 107°)", "S": "1 C at 1.70 Å and 1 Cu at 2.19 Å (C–S–Cu 106°)", "Cl": "1 Cu at 2.25 Å"}, "lowest_mixture_of_other_formulas": [{"formula": "(NH4)2S", "space_group": "Fm-3m", "share_of_atoms": 0.431, "formation_energy_eV_per_atom": -0.377, "structure_is_from": "OQMD"}, {"formula": "C", "share_of_atoms": 0.292}, {"formula": "NH4Cl", "space_group": "P-43m", "share_of_atoms": 0.176, "formation_energy_eV_per_atom": -0.706, "structure_is_from": "the Materials Project"}, {"formula": "Cu3S2", "space_group": "P-42_1m", "share_of_atoms": 0.049, "formation_energy_eV_per_atom": -0.267, "structure_is_by_analogy": true}, {"formula": "NH3", "space_group": "P2_13", "share_of_atoms": 0.039, "formation_energy_eV_per_atom": -0.365, "structure_is_from": "the Materials Project"}, {"formula": "CH4", "space_group": "I-43m", "share_of_atoms": 0.012, "formation_energy_eV_per_atom": -0.258, "structure_is_from": "the Materials Project"}], "energy_above_that_mixture_meV_per_atom": 186}, "measured": ["Measured at 168 K: a = 10.348 Å, b = 9.327 Å, c = 16.123 Å and β = 105.64° (Kimani et al., Dalton transactions, 2011; COD 7015791). The relaxed volume is 4.4% smaller. In the measured cell, the relaxed fractional coordinates put every atom but H within 0.13 Å of its measured place, and every H within 0.31 Å. A measured place of H is often rough, above all where it was found with X-rays, which hardly see H and put it too near the atom that it is bonded to."], "notes_on_the_results": {"notes": ["DFT reaches this structure both by itself and after a learned potential has taken the relaxation's first steps. No distortion of lower symmetry was looked for, except any that an order of spins or orbitals brings, so the crystal may be unstable against one.", "The strongest bonds, judged by their lengths, form separate CuC₁₀N₄H₁₆S₂Cl groups, and the shortest contact between those is H–Cl at 2.42 Å. Between atoms other than H it is N–C at 3.33 Å.", "The formation energy is relative to N₂ molecules, H₂ molecules, fcc Cu, graphite, orthorhombic S₈ and Cl₂ molecules.", "No moments survive from a start with parallel spins.", "The band gap is indirect, from the zone-boundary point k = (0.5, 0.5, 0) to a point near k = (0.36, 0, 0.27). The least direct gap lies at a point near k = (0.31, 0, 0.28). Here k is in the reciprocal axes of the conventional cell."]}, "run_times": {"relaxation_and_ground_state": ["The learned potential PET-MAD, first guess at the structure, which DFT may not use (68 atoms): 48 s on 4 vCPUs (AMD EPYC).", "r²SCAN+rVV10 single point, 2 runs (68 atoms, 16 k-points, spin-polarised): 10 to 11 s each on 16 vCPUs (AMD EPYC).", "r²SCAN+rVV10 relaxation, 4 runs (68 atoms): from 8 s (16 k-points, 2 steps) to 2.0 min (16 k-points, 15 steps) on 16 vCPUs, summing to 2.8 min.", "r²SCAN+rVV10 single point with band energies, 3 runs (68 atoms, 16 k-points): from 13 s (bands at 30 k-points) to 69 s (bands at 74 k-points) on 16 vCPUs, summing to 1.7 min.", "Together these used 80 vCPU-minutes."]}}